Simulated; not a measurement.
{"formula": "LiEuB3S6", "space_group": "Cc", "property": "relaxed structure and formation energy", "method": {"name": "r²SCAN", "program": "dft", "known_error": "On compounds other than oxides and halides in our tests, it missed measured formation enthalpies by 0.06 eV per atom and volumes by 1.6% on average. Its competing phases and elements may have used any of our builds. Put on one zero, their energies agreed within 0.13 meV per atom in nine of ten, but about one magnetic run in fifty ended in another state."}, "notes": ["A learned potential took the relaxation's first steps, and DFT finished it. No distortion of lower symmetry was looked for, except any that an order of spins or orbitals brings, so the crystal may be unstable against one.", "The hull is built from a list of measured and predicted phases of these elements, in the same method. Most of those were relaxed by a learned potential and then loosely by DFT, which in a few left the potential's cell as it was.", "A label such as B1 counts that element's sites, in the structure's order.", "Our list of phases has no other structure of this formula, so none was compared.", "r²SCAN can make the volume of a compound of divalent Eu 5% too small.", "r²SCAN can choose the wrong magnetic order, or give one to a crystal that really has none."], "caution": "Some of these results are doubtful; see the notes after them.", "structure": {"cell": {"a": 14.939, "b": 8.684, "c": 7.826, "beta": 116.69}, "sites": [["Li", "4a", 0, 0.1089, 0], ["Eu", "4a", 0.1634, 0.3812, 0.4642], ["B", "4a", 0.2013, 0.0385, 0.8931], ["B", "4a", 0.3257, 0.3228, 0.906], ["B", "4a", 0.4241, 0.0099, 0.0001], ["S", "4a", 0.0322, 0.3958, 0.0433], ["S", "4a", 0.0883, 0.0524, 0.3598], ["S", "4a", 0.203, 0.247, 0.8601], ["S", "4a", 0.3079, 0.0886, 0.4542], ["S", "4a", 0.3216, 0.4794, 0.3413], ["S", "4a", 0.4425, 0.2165, 1.001]], "relaxed_in": "r²SCAN", "before_relaxation": {"source": "a guess, made by putting other elements into another crystal's structure, and relaxing or resizing it with learned potentials", "space_group": "Cc", "cell": {"a": 14.892, "b": 8.659, "c": 7.956, "beta": 117.11}, "sites": [["Li", "4a", 0, 0.1057, 0], ["Eu", "4a", 0.1616, 0.3835, 0.4568], ["B", "4a", 0.2008, 0.0365, 0.8941], ["B", "4a", 0.3242, 0.3218, 0.901], ["B", "4a", 0.4244, 0.0091, 0.0017], ["S", "4a", 0.0323, 0.3942, 0.0396], ["S", "4a", 0.0862, 0.0546, 0.3565], ["S", "4a", 0.2009, 0.2437, 0.8499], ["S", "4a", 0.3096, 0.089, 0.4703], ["S", "4a", 0.3195, 0.4794, 0.3366], ["S", "4a", 0.442, 0.2161, 0.9987]]}}, "values": {"formation_energy_eV_per_atom": -1.027, "energy_above_hull_meV_per_atom": 0, "cohesive_energy_eV_per_atom": 4.67, "band_gap_eV": 0.77, "gap_is_direct": true, "least_direct_gap_eV": 0.77, "density_g_per_cm3": 2.81, "volume_Å3_per_atom": 20.62, "magnetic_order": "ferromagnetic", "kind_of_order_is_decided_in_this_method": false, "net_moment_μB_per_formula_unit": 7.0, "dimensions_of_bonding": 3, "is_polar": true, "nearest_neighbours_Å": {"B–S": 1.77, "Li–S": 2.49, "Eu–S": 2.98}, "neighbours": {"Li": "4 S at 2.49 to 2.56 Å [LiS₄ tetrahedron, angles 94 to 120°]", "Eu": "9 S at 2.98 to 3.54 Å and 1 B at 3.25 Å [2 more B at 3.70 to 3.77 Å]", "B1 and B3": "3 S at 1.77 to 1.83 Å", "B2": "3 S (1 at 1.78, 1 at 1.81 and 1 at 1.83 Å) and 1 Eu at 3.25 Å", "S1 and S5": "1 B at 1.78 to 1.79 Å, 1 Li at 2.50 to 2.53 Å and 2 Eu at 2.98 to 3.08 Å", "S2": "1 B at 1.77 Å, 2 Li at 2.49 and 2.56 Å and 1 Eu at 3.04 Å", "S3": "2 B at 1.83 Å (114° apart) and 2 Eu at 3.11 and 3.45 Å", "S4 and S6": "2 B at 1.81 to 1.82 Å (113 to 114° apart) and 1 Eu at 3.36 to 3.54 Å"}, "lowest_mixture_of_other_formulas": [{"formula": "EuB2S4", "space_group": "P2_1/c", "share_of_atoms": 0.515, "formation_energy_eV_per_atom": -1.075, "structure_is_from": "the Materials Project"}, {"formula": "Li5B7S13", "space_group": "Cc", "share_of_atoms": 0.433, "formation_energy_eV_per_atom": -0.849, "structure_is_from": "the Materials Project"}, {"formula": "LiEu4S5", "space_group": "I4/m", "share_of_atoms": 0.043, "formation_energy_eV_per_atom": -2.265, "structure_is_by_analogy": true}, {"formula": "BS", "space_group": "C2/m", "share_of_atoms": 0.009, "formation_energy_eV_per_atom": -0.479, "structure_is_from": "our own calculations"}], "energy_above_that_mixture_meV_per_atom": -4}, "notes_on_the_results": {"notes": ["Through its 4 S, Li shares an edge with 1 Eu, and corners with 2 Li (Li–S–Li 119°), 4 Eu and 4 B. Through its 9 S, Eu shares faces with 2 Eu, edges with 1 Li and 4 B, and corners with 4 Li and 5 B. Through its 3 S, B1 shares an edge with 1 Eu, and corners with 2 Li, 2 Eu and 2 B (B–S–B 114°). Through its 3 S, B2 shares edges with 2 Eu, and corners with 1 Li, 1 Eu and 2 B (B–S–B 113 to 114°). Through its 3 S, B3 shares an edge with 1 Eu, and corners with 1 Li, 2 Eu and 2 B (B–S–B 113 to 114°).", "The formation energy is relative to bcc Li, distorted bcc Eu (antiferromagnetic in r²SCAN), α-rhombohedral B and orthorhombic S₈.", "The magnetic order is undecided, since the lowest states are too close to rank with confidence.", "The band gap is direct, at a point near k = (0.49, 0.33, −0.18). Both edges of the gap belong to the majority spin. The valence bands are as high at Γ, to within 0.01 eV. r²SCAN puts europium's filled 4f states too high, so the real gap may be much wider than r²SCAN's. Here k is in the reciprocal axes of the conventional cell."]}, "run_times": {"relaxation_and_ground_state": ["The learned potential PET-OMat, first guess at the structure, which DFT may not use (22 atoms): 8 s on 4 vCPUs (Intel Xeon).", "r²SCAN single point (22 atoms, 24 k-points, spin-polarised): 56 s on 4 vCPUs (Intel Xeon).", "r²SCAN single point, 15 runs (spin-polarised): from 9 s (22 atoms, 48 k-points, light settings) to 2.1 min (44 atoms, 60 k-points) on 16 vCPUs, summing to 7.2 min.", "r²SCAN relaxation (22 atoms, 48 k-points, spin-polarised, 6 steps): 49 s on 16 vCPUs (Intel Xeon).", "r²SCAN single point with band energies, 3 runs (22 atoms, 120 k-points, spin-polarised): from 84 s (bands at 15 k-points) to 2.0 min (bands at 98 k-points) on 16 vCPUs (Intel Xeon), summing to 4.9 min.", "Together these used 3.5 vCPU-hours."]}}